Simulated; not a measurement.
{"formula": "Ag2Au8Sn", "space_group": "C2/m", "property": "optical response and colour of a metal", "method": {"name": "r²SCAN", "program": "dft", "known_error": "In our tests on 21 metals, its reflectance near 633 nm missed the measured one by 4 percentage points in the median, but by 19 to 28 in copper, TiN and AuAl₂, and in an earlier test by 38 in VN."}, "notes": ["The spectrum is that of independent particles, without local fields or spin–orbit coupling. The free electrons' damping isn't calculated, but taken as 0.1 eV. The transitions between bands are smeared by 0.1 eV, and their lifetimes, which would smooth peaks and dips, are left out.", "A reflectance is a flat surface's at normal incidence, and the colour is that of its mirror reflection in daylight. They and ε are means over polarisations. The film is free-standing and has that mean ε, and the sunlight is AM1.5G. The sphere is far smaller than the wavelength, and a value for a range is a mean over photon energy.", "r²SCAN puts the filled d bands of Au too high, so any transitions from them begin too low, in a true metal by some tenths of an eV.", "The lowest plasmon is taken as the first energy at which ε₁ rises through zero with an ε₂ under 2, or under 5 if that zero is sharp."], "values": {"unscreened_plasma_energy_of_free_electrons_eV": 6.32, "least_unscreened_plasma_energy_over_polarisations_eV": 5.85, "polarisation_of_plasmon_and_onset": "in the direction in which the crystal conducts best", "lowest_plasmon_eV": null, "interband_onset_eV": null, "reflectance_percent": {"450 nm": 54, "550 nm": 74, "633 nm": 82, "650 nm": 83}, "permittivity_at_633_nm": {"ε1": -17, "ε2": 8.4}, "interband_ε2": {"0.5 eV": 157, "0.75 eV": 73, "1 eV": 40, "1.25 eV": 24, "1.5 eV": 15, "2 eV": 7.5, "3 eV": 7.4, "5 eV": 4.5}, "plasmonic_quality_−ε1/ε2_at_633_nm": 2.0, "colour_CIELAB": {"L*": 89, "a*": 1, "b*": 16, "C*": 16}, "sunlight_absorbed_by_an_opaque_piece_percent": 22, "daylight_through_a_10_nm_film_percent": 40, "width_of_hyperbolic_range_eV": 0.0, "absorption_of_a_small_sphere_in_water_um2_per_um3": {"400 to 700 nm": 26, "700 to 1350 nm": 1.9}, "mean_interband_ε2_from_800_to_2500_nm": 54}, "structure": {"cell": {"a": 14.995, "b": 4.175, "c": 6.586, "beta": 106.51}, "sites": [["Ag", "4i", 0.2736, 0, 0.3675], ["Au", "4i", 0.0925, 0, 0.4504], ["Au", "4i", 0.1841, 0, 0.9074], ["Au", "4i", 0.3615, 0, 0.8183], ["Au", "4i", 0.4512, 0, 0.2796], ["Sn", "2a", 0, 0, 0]], "relaxed_in": "r²SCAN", "starting_structure": "a calculated one from the Alexandria database"}, "ground_state": {"method": "r²SCAN", "program": "dft", "energy_above_hull_meV_per_atom": 35, "magnetic_order": "none"}, "notes_on_the_results": {"notes": ["The free electrons' plasma energy is 6.32 eV (6.7 along b, 6.4 at 31° from a and 5.9 at 48° from c). The plasmon is given for light polarised in the direction in which the crystal conducts best. That polarisation's ε₁ first rises through zero at 5.26 eV, but with an ε₂ of 4.6 that is too damped to count as a plasmon. With such a loss a zero counts only if its width is under a fifth of its energy, and this one's width is more than that energy. That polarisation has no plasmon up to 23 eV.", "For light polarised in the direction in which the crystal conducts best, the ε₂ of the transitions between bands is already over 1 at 0.3 eV, the lowest energy that is looked at, so no onset is given.", "At 633 nm, depending on the polarisation, the reflectance runs from 80 to 84%, a contrast of 3 points by the unrounded values.", "The absorption of a small sphere of it in water has no strong, clear peak between 0.5 and 5 eV, but rises to 78 μm² per μm³ by 5 eV. The sphere's plasmon needs ε₁ near −3.5 and a small ε₂.", "From 6.61 eV to 6.90 eV, ε₁ is negative for one polarisation and positive for another, and that is the widest of several such stretches. But to count as hyperbolic it has to be larger in size than ε₂ in both, and no such range is 0.05 eV wide. Within that stretch it comes nearest at 6.76 eV, where ε is −0.12 + 4.5i nearly perpendicular to the bc plane and 0.12 + 4.5i along b."]}, "run_times": {"this_property": ["r²SCAN single point with independent-particle optics (11 atoms, 336 k-points, 163 bands, k·p interpolation between the k-points): 75 s on 16 vCPUs (AMD EPYC)."]}}